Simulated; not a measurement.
{"fragment": "AlH(CH2CHCH2)", "formula": "AlC3H6", "face": "CoAl(110)", "about": "Part of a network of reactions for the thermal atomic layer deposition of CoAl on itself. The slab was cut from the crystal at rev-vdW-DF2's lattice (a = 2.839 Å), and is 6.2 Å thick, with its lowest 50% of atoms held and Al and Co outermost. It's the face that NiAl and RhAl have lowest in rev-vdW-DF2, and its surface energy is 5% above that of CoAl's own lowest, (210), at the middle of the film's range of chemical potentials. In rev-vdW-DF2's tests of this slab with Cl, CO and an adatom, a finer k-mesh than the energies' moved an energy of adsorption by up to 0.02 eV (0.8%), a wider cell (where the site was the same) by 0.006 eV (0.3%), and more held layers by 0.04 eV (1.9%), where the percentages are of those energies' mean size. The clean slab has no moment in rev-vdW-DF2, but r²SCAN+rVV10 has a magnetic state that is 41 meV an atom lower, which isn't used.", "method": "Plane-wave PAW DFT. rev-vdW-DF2 made the structures and vibrations, from starts that learned potentials proposed, and r²SCAN+rVV10, optB88-vdW and RPBE are single points on those structures. optB88-vdW is close kin to rev-vdW-DF2, so their agreement shows little, and RPBE has no dispersion, so it binds large fragments too weakly. A star marks what is adsorbed. Each fragment is alone in its cell on a clean face, where a film that grows is crowded and rough. Energies are electronic, with no zero-point energy unless they say so. The slab is Al32Co32, with its lowest 32 atoms held, in a cell of 0.91 nm² by 22.5 Å, with a dipole correction. Its k-mesh is 2×2 shifted for structures and 3×3 shifted for energies, which are extrapolated from a Gaussian smearing of 0.2 eV. Each energy had a search for lower electronic states. rev-vdW-DF2's also tested for a magnet, and the other methods have spin only where it found one. Free molecules and solids were relaxed in rev-vdW-DF2 too, in cells and meshes of their own, and each method has one cutoff for them and the slab. Atoms count as bonded within 1.22 times the sum of their covalent radii plus 0.1 Å, and hollows of different stacking aren't told apart. Wavenumbers are with the slab held still, so by the reduced mass the stretch of a bond to one of its atoms is too low, by up to about half where that atom is much the lighter.", "search": "The learned potential PET-MAD relaxed 112 starts, which were made by docking it at random sites. It then tried 64 changes to the lowest. Another learned potential relaxed 144 more starts. DFT relaxed 5 of the proposed structures.", "known_errors": ["Against 9 binding energies of H, O and small molecules on Ru, Rh and Ir, derived from measurements, the mean absolute error was 0.33 eV (29% of the mean size) in rev-vdW-DF2, 0.49 (43%) in r²SCAN+rVV10, 0.33 (29%) in optB88-vdW and 0.29 (25%) in RPBE. In rev-vdW-DF2, all of them were too strong. RPBE's error is mostly that of NH₃ and two alkanes, which it binds too weakly or not at all. In rev-vdW-DF2, 7 differences between them of over 0.2 eV (0.61 on average) were 25% off, and 100% had the right sign. So rev-vdW-DF2 missed our pass mark (0.2 eV and 25%, with differences under 50% off and 85% right in sign). Trends between faces are barely tested. No measured case had a halogen, a precursor or a large ligand, or was on Mo or a compound.", "In all 26 whole reactions that were checked against tabulated enthalpies (of metal halides, carbonyls and RuO₄), all four methods put the way from the gaseous precursor to the film too far uphill, by a mean 1.6 to 1.9 eV a molecule (47% to 57% of the mean size). Their spread doesn't show this error, and how it's shared among the steps is unknown.", "A random 75 early fragments were searched again, about three times as hard and from another seed. In rev-vdW-DF2 that found a state over 0.1 eV lower (3% of a mean formation energy) in 6 of them, by at most 0.8 eV. The larger ones among them had had about 50 to 65 starts on PET-MAD, where later ones have 112."], "first_starts_that_became_something_else_on_PET-MAD": {"Al(CH2CHCH2)* + H*": 19, "AlH* + CH2CHCH2*": 5}, "formation_energy_eV": {"reaction": "Al(solid) + 3 CH4(g) → AlH(CH2CHCH2)* + 3 H2(g)", "rev-vdW-DF2": 1.02, "r²SCAN+rVV10": 0.96, "optB88-vdW": 1.12, "RPBE": 2.42, "range": "1.46 eV, 106% of their mean size (0.16 eV without RPBE)", "signs": "agree"}, "in_rev-vdW-DF2": {"bonded": "Al to 2 Al and 2 Co; C to 1 Al and 2 Co; H to 1 Co (×3)", "bonds_to_the_slab_Å": {"Al1–Co(s)": [2.27, 2.4], "Al1–Al(s)": [2.69, 2.82], "C2–Co(s)": [2.12, 2.18], "C2–Al(s)": [2.27], "H3–Co(s)": [1.77], "H4–Co(s)": [1.71], "H10–Co(s)": [1.55]}, "own_bonds_Å": {"C2–H3": 1.17, "C2–H4": 1.18, "C2–C5": 1.42, "Al1–C7": 2.07, "C5–C7": 1.44, "Al1–H10": 1.93}, "bader_charge_e": 0.19, "bader_charges_e": {"Al1": 1.62, "C2": -0.5, "C5": -0.07, "C7": -0.54}, "work_function_eV": {"clean": 5.0, "with_it": 3.94}, "d_band_centre_of_the_bonded_atoms_when_clean_eV": -0.72, "largest_move_of_a_slab_atom_Å": 0.22, "wavenumbers_cm-1": "106 156 186 215 246 254 296 307 394 480 502 687 713 723 862 885 941 1055 1111 1211 1288 1300 1390 1450 1674 2109 2213 2982 3020 3062", "poses_and_their_eV_above_it_on_the_structures_mesh": [["Al to 2 Al and 2 Co; H to 1 Co", 0.0], ["Al to 2 Al and 2 Co; C to 1 Al and 2 Co; H to 1 Co (×3)", 0.0], ["Al to 2 Al and 2 Co; C to 1 Co; H to 1 Co", 0.05], ["Al to 2 Al and 2 Co; C to 1 Co; C to 1 Al and 2 Co; H to 1 Co (×2)", 0.08]], "structure_Å": "Al1 0.00 0.00 1.71; C2 2.90 -1.68 1.50; H3 2.71 -2.83 1.66; H4 4.05 -1.43 1.54; C5 2.29 -0.88 2.50; H6 2.86 0.03 2.74; C7 1.04 -1.02 3.19; H8 0.99 -0.53 4.16; H9 0.58 -2.02 3.18; H10 1.11 1.56 1.47; Al(s) 1.64 -0.90 -0.22; Al(s) -1.69 1.42 -0.05; Co(s) -0.82 -0.92 -0.19; Co(s) 0.82 1.41 -0.05; Co(s) 4.10 -1.01 -0.12; Co(s) 2.53 -3.16 -0.07"}, "run_times": ["a search for a fragment's poses with the learned potential PET-MAD (74 atoms): 686 s on 16 vCPUs (AMD EPYC).", "relaxations with a learned potential, and not DFT (74 atoms): 31 s on one shared H100.", "rev-vdW-DF2 relaxation of a slab, 6 runs (64 to 74 atoms): 17 to 225 s each on 16 vCPUs (AMD EPYC, Intel Xeon).", "rev-vdW-DF2 single point on a slab, with a search for lower electronic states, 4 runs (64 to 74 atoms): 11 to 495 s each on 16 vCPUs (AMD EPYC).", "r²SCAN+rVV10 single point on a slab, with a search for lower electronic states, 2 runs (64 to 74 atoms): 62 to 114 s each on 16 vCPUs (AMD EPYC).", "optB88-vdW single point on a slab, with a search for lower electronic states, 2 runs (64 to 74 atoms): 23 to 47 s each on 16 vCPUs (AMD EPYC).", "RPBE single point on a slab, with a search for lower electronic states, 2 runs (64 to 74 atoms): 15 to 32 s each on 16 vCPUs (AMD EPYC).", "rev-vdW-DF2 force constants of an adsorbate by finite differences in the DFT code, 2 runs (74 atoms): 281 to 399 s each on 16 vCPUs (AMD EPYC)."]}